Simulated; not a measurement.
{"formula": "Ba5PdSe4", "space_group": "I4/mmm", "property": "Bader charges", "method": {"name": "r²SCAN+rVV10, with Bader's analysis of the density", "program": "our DFT code", "known_error": "In our tests on over 100 crystals, our DFT code's and VASP's mean charges of an element differed by 0.01 e in the median, and by about 0.3 e at most, in perchlorates, where our DFT code's match a calculation with all the electrons."}, "notes": ["Sites are numbered by element in the order of the structure's list, and are given only where an element's atoms differ by 0.05 e or more.", "A Bader charge is not an oxidation state: in a salt it's usually smaller, and in an alloy it also counts how the atoms share the space.", "Our own script averages the atoms' charges, and gives any maximum of the density on a bond between two like atoms of a non-metal or metalloid to those atoms."], "caution": "The crystal's structure or ground state is in some doubt; see the notes after the results.", "structure": {"cell": {"a": 4.653, "c": 32.87}, "sites": [["Ba", "2a", 0, 0, 0], ["Ba", "4e", 0, 0, 0.1998], ["Ba", "4e", 0, 0, 0.4013], ["Pd", "2b", 0, 0, 0.5], ["Se", "4e", 0, 0, 0.0997], ["Se", "4e", 0, 0, 0.3006]], "relaxed_in": "r²SCAN+rVV10", "starting_structure": "a calculated one from the Alexandria database"}, "values": {"mean_charges_e": {"Ba": 1.4, "Pd": -1.26, "Se": -1.43}, "charges_of_unlike_sites_e": {"Ba1": 1.31, "Ba2": 1.44, "Ba3": 1.41}, "mean_basin_volumes_Å3": {"Ba": 28.6, "Pd": 41.3, "Se": 42.9}}, "ground_state": {"method": "r²SCAN+rVV10", "program": "our DFT code", "energy_above_hull_meV_per_atom": 43, "magnetic_order": "none"}, "notes_on_the_results": {"notes": ["The remaining notes are on the crystal's structure and ground state.", "At its size, the gap in r²SCAN+rVV10 is typically 20 to 40% too narrow, by our tests, and can be under half the real one."]}, "run_times": {"this_property": ["Our DFT code, r²SCAN+rVV10 single point with Bader charges (10 atoms, 128 k-points): 30 s on 4 vCPUs (AMD EPYC)."]}}